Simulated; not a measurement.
{"formula": "Co2P2O7", "space_group": "P-1", "property": "electric field gradients and quadrupole couplings", "method": {"name": "r²SCAN+U (U = 2.3 eV on Co)", "program": "dft", "known_error": "In our tests on 74 crystals, none a known magnet or with a U, 83 quadrupole couplings lay typically 10% from the measured ones, but small ones can be far off, and in four salts with nearly degenerate d orbitals Fe's Mössbauer splittings were mostly 1.6 to 3 times too large."}, "notes": ["The gradients are for atoms at rest. Vzz is the tensor's principal value of largest size. A coupling is the size of eQVzz/h, for the isotope's tabulated quadrupole moment Q (Stone, IAEA, INDC(NDS)-0833, 2021). A site's number counts its element's sites in the structure's order.", "The gradients are those of the magnetic state, whose order, uneven filling of the orbitals or slight distortion can give a site a gradient or an asymmetry that the structure's symmetry forbids. Where it makes a site's atoms differ, the largest is given. An NQR line leaves out the hyperfine field of that order, which would split it.", "The remaining notes are on the crystal's structure and ground state.", "The crystal's structure is within 0.1 Å of space group C2/m.", "In our tests on oxides, the gap in r²SCAN with a U missed measured ones by 0.5 eV on average, and was about as often too wide as too narrow.", "r²SCAN+U can choose the wrong magnetic order, or give one to a crystal that really has none.", "With a U, an order of the d orbitals can distort a crystal far more than it really does."], "caution": "The crystal's structure or ground state is in some doubt; see the notes after the results.", "structure": {"cell": {"a": 4.496, "b": 5.277, "c": 5.306, "alpha": 103.89, "beta": 97.85, "gamma": 98.03}, "sites": [["Co", "2i", 0.4954, 0.3082, 0.6872], ["P", "2i", 0.0926, 0.7794, 0.7837], ["O", "1a", 0, 0, 0], ["O", "2i", 0.2126, 0.379, 0.376], ["O", "2i", 0.2757, 0.6173, 0.9258], ["O", "2i", 0.2803, 0.9233, 0.624]], "relaxed_in": "r²SCAN+U (U = 2.3 eV on Co)", "starting_structure": "a calculated one from the Materials Project"}, "values": {"sites": {"Co": {"Vzz_1e21_V_per_m2": 9.24, "asymmetry": 0.53, "Vzz_axis": "at 62° to its shortest bond (to O)", "isotope": "59Co", "quadrupole_coupling_size_MHz": 93.8, "highest_NQR_line_MHz": 19.5}, "P": {"Vzz_1e21_V_per_m2": 6.59, "asymmetry": 0.06}, "O1": {"Vzz_1e21_V_per_m2": 15.6, "asymmetry": 0.07, "isotope": "17O", "quadrupole_coupling_size_MHz": 9.63, "highest_NQR_line_MHz": 2.89}, "O2": {"Vzz_1e21_V_per_m2": 9.56, "asymmetry": 0.64, "isotope": "17O", "quadrupole_coupling_size_MHz": 5.92, "highest_NQR_line_MHz": 1.66}, "O3": {"Vzz_1e21_V_per_m2": 9.16, "asymmetry": 0.74, "isotope": "17O", "quadrupole_coupling_size_MHz": 5.67, "highest_NQR_line_MHz": 1.57}, "O4": {"Vzz_1e21_V_per_m2": 9.17, "asymmetry": 0.64, "isotope": "17O", "quadrupole_coupling_size_MHz": 5.68, "highest_NQR_line_MHz": 1.59}}}, "ground_state": {"method": "r²SCAN+U", "program": "dft", "energy_above_hull_meV_per_atom": 8, "magnetic_order": "antiferromagnetic"}, "notes_on_the_results": {"notes": ["By Löwdin's projections, Co's d orbitals hold 7.19 electrons, and dxy + dx²−y² − (dxz + dyz)/2 − dz² is +0.25, with z along the axis of Vzz. These counts move charge from anions to cations, so they compare only between sites with like neighbours, and to about 0.03 electron. A positive imbalance makes Vzz more positive, but uneven p orbitals, which aren't counted, often outweigh it.", "The remaining notes are on the crystal's structure and ground state.", "The crystal's relaxation began in space group C2/m with 11 atoms in the primitive cell, and didn't keep that symmetry.", "The crystal lies 8 meV per atom above another structure of this formula, a measured one (COD 2006658) in space group P2_1/c.", "The electrons with a U may settle in several states, and this is the lowest that a search found in this cell."]}, "run_times": {"this_property": ["r²SCAN+U single point with electric field gradients (22 atoms, 168 k-points, spin-polarised): 18 s on 16 vCPUs (AMD EPYC).", "r²SCAN+U single point (22 atoms, 168 k-points, spin-polarised): 27 s on 16 vCPUs (AMD EPYC).", "Together these used 12 vCPU-minutes."]}}